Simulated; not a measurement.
{"formula": "Fe2SeS3", "space_group": "Pm", "property": "spin–orbit splittings at the band edges", "method": {"name": "r²SCAN with spin–orbit coupling", "program": "dft", "known_error": "In our tests on 11 semiconductors with no atom heavier than tellurium, r²SCAN's split-off energies were typically 5% under the measured ones (in Carrier and Wei, arXiv:cond-mat/0403409), while its gaps are usually too narrow, and its spin splittings have had only one test against measurement (Sakano et al., arXiv:1205.3005)."}, "notes": ["The bands, and so the gap, were made self-consistent with spin–orbit coupling, with no atom moved.", "Coordinates of k are in the reciprocal axes of the conventional cell."], "values": {"r²SCAN_gap_without_the_coupling_eV": 1.08, "r²SCAN_gap_with_the_coupling_eV": 1.08, "valence_top_at": "near k = (0.4, 0.01, −0.05)", "conduction_bottom_at": "zone-boundary point k = (0, 0.5, 0.5)", "valence_spin_splitting_meV": 4, "conduction_spin_splitting_meV": 0, "conduction_spin_splitting_coefficient_α_eV_Å": "under 0.05"}, "structure": {"cell": {"a": 4.528, "b": 3.431, "c": 5.496, "beta": 90.92}, "sites": [["Fe", "1a", 0, 0, 0], ["Fe", "1b", 0.4854, 0.5, 0.5123], ["Se", "1a", 0.7895, 0, 0.382], ["S", "1a", 0.2037, 0, 0.6358], ["S", "1b", 0.2919, 0.5, 0.1292], ["S", "1b", 0.7, 0.5, 0.8816]], "relaxed_in": "r²SCAN", "starting_structure": "a calculated one from the Open Quantum Materials Database"}, "ground_state": {"method": "r²SCAN", "program": "dft", "energy_above_hull_meV_per_atom": 31, "magnetic_order": "none"}, "notes_on_the_results": {"notes": ["Without the coupling, neither edge is a threefold level that lies clear of the other bands, so no split-off energy is given.", "Spins at the valence edge: the band's two branches lie 4.1 meV apart. The edge lies 0.149 Å⁻¹ from the zone-boundary point k = (0.5, 0, 0), where time reversal makes them meet, and 93 meV higher than the band there. That is more than the splitting, so the edge has been moved by something else, and no linear coefficient describes it. Close to that point the band's branches part by 2αk, with α of 0.13 eV Å along [0 1 0] and next to nothing across it, which doesn't count as the edge's.", "Spins at the conduction edge: the band's two branches lie within 1 meV of each other. Near the zone-boundary point k = (0, 0.5, 0.5) they have no splitting that is linear in k, or one with a coefficient under 0.05 eV Å. The fit gives about 0.032, which is too small to be resolved here.", "The remaining notes are on the crystal's structure and ground state.", "At its size, the gap in r²SCAN is typically 20 to 40% too narrow, by our tests, and can be under half the real one."]}, "run_times": {"this_property": ["r²SCAN+SOC single point with band energies (6 atoms, 100 k-points, with a search for the band edges over many further k-points): 15 s on 16 vCPUs (AMD EPYC)."]}}